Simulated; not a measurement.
{"formula": "Ni2Ir2Cu", "space_group": "P-1", "property": "orbital make-up of the electronic states", "method": {"name": "r²SCAN, with Löwdin's projections of the states", "program": "our DFT code", "known_error": "In our tests on 61 crystals, our DFT code and VASP agreed within 0.05 eV on a centre and 1 point on a share nine times in ten, but another choice of orbitals often changes a share by 10 to 60% of itself, and typically moves a centre by 0.1 eV, or by 0.3 for an early metal's d and 0.7 for a metal's p."}, "notes": ["Our DFT code projects the states on free atoms' orbitals, made orthogonal by Löwdin's method, and our own script averages over energy, so counts and shares are approximate.", "A shell's centre is the mean energy of the middle 80% of its filled states, over all its element's atoms, and its marks are the means around their 10% and 90% points. Its count includes its share of the bonds, so a formally empty shell has one too.", "Energies are from the Fermi level, and states are counted down to −12 eV. A shell may have gaps between its marks, so its centre is a mean and needn't be a level. Weight in a distant band can pull a mark far out, and the centre too.", "Densities of states are of both spins, and are converged to about 5%, except beside narrow peaks and in dips. Those at the Fermi level are averaged over about 0.1 eV, so beside a steep edge they take in its tail.", "The rest of the states lies in shells that aren't named, such as most elements' outer s, or in no orbital, as between the atoms. Most metals' empty p shells aren't projected on, so their neighbours' counts and shares take in part of that weight.", "These states are calculated without spin–orbit coupling, which would split Ir 5d."], "caution": "The crystal's structure or ground state is in some doubt; see the notes after the results.", "structure": {"cell": {"a": 4.484, "b": 4.526, "c": 6.761, "alpha": 109.16, "beta": 102.36, "gamma": 99}, "sites": [["Ni", "2i", 0.2444, 0.2025, 0.1548], ["Ni", "2i", 0.2528, 0.8081, 0.3554], ["Ir", "2i", 0.2481, 0.604, 0.95], ["Ir", "2i", 0.2497, 0.0008, 0.7481], ["Cu", "2i", 0.2546, 0.403, 0.5446]], "relaxed_in": "r²SCAN", "starting_structure": "a calculated one from the Alexandria database"}, "values": {"filled_shells": {"Ni 3d": {"electrons_per_atom": 8.8, "centre_eV": -1.98, "lower_mark_eV": -4.3, "upper_mark_eV": -0.6}, "Ir 5d": {"electrons_per_atom": 7.9, "centre_eV": -3.89, "lower_mark_eV": -6.4, "upper_mark_eV": -0.8}, "Cu 3d": {"electrons_per_atom": 9.7, "centre_eV": -3.03, "lower_mark_eV": -4.7, "upper_mark_eV": -1.4}}, "states_at_the_fermi_level_per_eV_per_atom": 1.0, "mean_states_per_eV_per_atom_in_ranges_from_the_fermi_level": {"−1.5 to 0 eV": 1.45, "−0.3 to 0 eV": 1.03, "0 to 0.3 eV": 1.15, "0 to 1.5 eV": 0.7}, "shares_at_the_fermi_level_percent": {"Ir 5d": 48, "Ni 3d": 42, "Cu 3d": 4, "the rest": 6}, "states_at_the_fermi_level_per_eV_per_atom_of_its_element": {"Ni 3d": 1.03, "Ir 5d": 1.2, "Cu 3d": 0.22}}, "ground_state": {"method": "r²SCAN", "program": "our DFT code", "energy_above_hull_meV_per_atom": 58, "magnetic_order": "antiferromagnetic", "kind_of_order_is_decided_in_this_method": false}, "notes_on_the_results": {"notes": ["Within 1.5 eV of the Fermi level the density of states, per eV and atom and averaged over about 0.1 eV, is highest (1.82) at −1.40 eV. Within 1.5 eV of the Fermi level it is lowest (0.32) at the upper end of that range.", "The remaining notes are on the crystal's structure and ground state.", "The magnetic order is undecided, since the lowest states are too close to rank with confidence. DFT often gives a metal weak moments that the real one lacks, so this one's may not be real.", "Spin–orbit coupling takes the ground state's largest spin moment from 0.39 to 0.23 μB."]}, "run_times": {"this_property": ["Our DFT code, r²SCAN single point with density of states (20 atoms, 192 k-points, 1,350-point k-mesh for the density of states, spin-polarised): 3.6 min on 16 vCPUs (AMD EPYC)."]}}